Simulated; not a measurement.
{"step": "ZnF* → Zn* + F*", "face": "Ir(111)", "about": "Part of a network of reactions for the thermal atomic layer deposition of Ir on itself. The slab was cut from the crystal at rev-vdW-DF2's lattice (a = 3.859 Å), and is 11.1 Å thick, with its lowest 67% of atoms held. In rev-vdW-DF2's tests of this slab with Cl, CO and an adatom, a finer k-mesh than the energies' moved an energy of adsorption by up to 0.02 eV (1.0%), a wider cell (where the site was the same) by 0.05 eV (2.3%), and more held layers by 0.06 eV (2.9%), where the percentages are of those energies' mean size.", "method": "Plane-wave PAW DFT in our DFT code. rev-vdW-DF2 made the structures and vibrations, from starts that learned potentials proposed, and r²SCAN+rVV10, optB88-vdW and RPBE are single points on those structures. optB88-vdW is close kin to rev-vdW-DF2, so their agreement shows little, and RPBE has no dispersion, so it binds large fragments too weakly. A star marks what is adsorbed. Each fragment is alone in its cell on a clean face, where a film that grows is crowded and rough. Energies are electronic, with no zero-point energy unless they say so. The slab is Ir96, with its lowest 64 atoms held, in a cell of 1.03 nm² by 27.5 Å, with a dipole correction. Its k-mesh is 2×2 shifted for structures and 3×3 shifted for energies, which are extrapolated from a Gaussian smearing of 0.2 eV. Each energy had a search for lower electronic states. rev-vdW-DF2's also tested for a magnet, and the other methods have spin only where it found one. Wavenumbers are with the slab held still, so by the reduced mass the stretch of a bond to one of its atoms is too low, by up to about half where that atom is much the lighter. Reactants and products are each at their lowest found, and apart, from runs that aren't among those timed here. Atoms count as bonded within 1.22 times the sum of their covalent radii plus 0.1 Å, and hollows of different stacking aren't told apart.", "search": "The learned potential PET-MAD began 18 scans and 40 guesses with the bonds half made, and refined the lowest, which it also tried at 24 other places. Another learned potential climbed from 32 copies of the lowest tops. DFT tried 2 of the lowest paths, and a lower one may exist. Moves between sites and conformers are taken to be faster than the step. One calculator jumped between all these structures, which is the likely cause of any warning on its trajectory's energy.", "known_errors": ["Against 15 barriers of small molecules on Ru, Rh, Ir and NiAl, derived from measurements (three are those of functionals that match molecular beams, one of them RPBE), the mean absolute error was 0.41 eV (46% of the mean size) in rev-vdW-DF2, 0.50 (55%) in r²SCAN+rVV10, 0.35 (39%) in optB88-vdW and 0.16 (18%) in RPBE. On average rev-vdW-DF2 put the 7 from the gas 0.56 eV (77%) too low, the 5 splittings on the surface 0.29 eV (31%) too low and the 3 recombinations 0.28 eV (22%) too high. In rev-vdW-DF2, 29 differences between them of over 0.2 eV (0.87 on average) were 58% off, and 86% had the right sign. So rev-vdW-DF2 missed our pass mark (0.2 eV and 25%, with differences under 50% off and 85% right in sign). RPBE met it. Trends between faces are barely tested. No measured case had a halogen, a precursor or a large ligand, or was on Mo or a silicide.", "In all 26 whole reactions that were checked against tabulated enthalpies (of metal halides, carbonyls and RuO₄), all four methods put the way from the gaseous precursor to the film too far uphill, by a mean 1.6 to 1.9 eV a molecule (47% to 57% of the mean size). Their spread doesn't show this error, and how it's shared among the steps is unknown.", "A random 162 steps were searched again on PET-MAD alone, about three times as hard and from another seed. In rev-vdW-DF2 its top was over 0.1 eV lower (about 14% of a typical barrier) in 24, and that much higher in 11. Only 10 of the lower ones were converged saddles that lead to the products, and those were at most 0.5 eV lower.", "As a test of the program alone, VASP made r²SCAN+rVV10 single points on the same structures for 1099 steps of smaller fragments without spin. Its barriers differed from our DFT code's by a mean 0.004 eV (0.6% of their mean size), and by at most 0.03."], "outcome": "The top is a saddle that was converged on DFT's forces, with a negative curvature along its mode. DFT relaxations from its two sides gave the structures before and after it. Those could stop at 0.05 eV/Å, so either may be a shelf and no true minimum.", "top_above_the_reactants_eV": {"rev-vdW-DF2": 0.79, "r²SCAN+rVV10": 0.88, "optB88-vdW": 0.79, "RPBE": 1.03, "range": "0.24 eV, 28% of their mean size (0.09 eV without RPBE)"}, "reaction_energy_eV": {"rev-vdW-DF2": 0.74, "r²SCAN+rVV10": 0.79, "optB88-vdW": 0.74, "RPBE": 0.99, "range": "0.25 eV, 31% of their mean size (0.05 eV without RPBE)", "signs": "agree"}, "rates": {"about": "By transition-state theory, at kT/h over the highest in free energy of the top and the two sides, with no tunnelling, diffusion or count of equivalent paths. Where two fragments meet, a constant is per site, and is to be multiplied by both coverages. The adsorbate's atoms vibrate harmonically on a rigid slab, with imaginary modes and those under 50 cm⁻¹ raised to that, which understates the entropy of what is loosely bound.", "°C": [200, 300, 400], "forward": {"rev-vdW-DF2_zero_point_change_to_the_top_eV": 0.0, "rev-vdW-DF2_prefactor_over_the_top_at_300_°C_per_s": "2.9e+11", "log10_rate_constant_per_s": {"rev-vdW-DF2": [3.1, 4.5, 5.6], "r²SCAN+rVV10": [2.1, 3.7, 4.9], "optB88-vdW": [3.1, 4.6, 5.6], "RPBE": [0.5, 2.4, 3.7], "range": [2.6, 2.2, 1.9], "range_without_RPBE": [1.0, 0.9, 0.7]}}, "backward": {"rev-vdW-DF2_zero_point_change_to_the_top_eV": 0.0, "rev-vdW-DF2_prefactor_over_the_top_at_300_°C_per_s": "1.8e+12", "log10_rate_constant_per_s": {"rev-vdW-DF2": [11.8, 11.9, 11.9], "r²SCAN+rVV10": [11.4, 11.5, 11.6], "optB88-vdW": [11.9, 11.9, 12.0], "RPBE": [11.8, 11.9, 12.0], "range": [0.5, 0.4, 0.4], "range_without_RPBE": [0.5, 0.4, 0.4]}}}, "in_rev-vdW-DF2": {"apart": {"ZnF*": "Zn to 3 Ir", "Zn*": "Zn to 3 Ir", "F*": "F to 1 Ir"}, "along_the_path": {"before": {"eV_against_the_top_on_the_structures_mesh": -0.41, "parting_Zn1–F2_Å": 1.95, "bonded": "Zn to 3 Ir; F to 1 Ir"}, "top": {"eV_against_the_top_on_the_structures_mesh": 0.0, "parting_Zn1–F2_Å": 3.63, "bonded": "Zn to 2 Ir; F to 1 Ir"}, "after": {"eV_against_the_top_on_the_structures_mesh": -0.08, "parting_Zn1–F2_Å": 4.18, "bonded": "Zn to 3 Ir; F to 1 Ir"}}, "at_the_top": {"bonds_to_the_slab_Å": {"Zn1–Ir(s)": [2.49, 2.5], "F2–Ir(s)": [1.97]}, "bader_charge_e": -0.15, "bader_charges_e": {"Zn1": 0.44, "F2": -0.59}, "work_function_eV": {"clean": 5.75, "with_it": 5.45}, "d_band_centre_of_the_bonded_atoms_when_clean_eV": -2.13, "largest_move_of_a_slab_atom_Å": 0.07, "wavenumbers_cm-1": "46i 107 109 115 181 477", "structure_Å": "Zn1 0.00 0.00 2.06; F2 3.45 -1.13 2.04; Ir(s) 0.72 -1.20 0.00; Ir(s) -0.68 1.28 0.02; Ir(s) 3.45 -1.15 0.07"}}, "run_times": ["a search for a fragment's poses with the learned potential PET-MAD (98 atoms): 161 s on 16 vCPUs (AMD EPYC).", "a search for a step's saddles with the learned potential PET-MAD (98 atoms): 1,090 s on 16 vCPUs (Intel Xeon).", "rev-vdW-DF2 search for a saddle and its ends in our DFT code, with the learned potential PET-MAD choosing the steps (98 atoms): 642 s on 16 vCPUs (AMD EPYC).", "rev-vdW-DF2 relaxation of a slab in our DFT code (96 atoms): 58 s on 16 vCPUs (AMD EPYC).", "rev-vdW-DF2 single point on a slab in our DFT code, with a search for lower electronic states, 3 runs (96 to 98 atoms): 30 to 1,420 s each on 16 vCPUs (AMD EPYC, Intel Xeon).", "r²SCAN+rVV10 single point on a slab in our DFT code, with a search for lower electronic states, 2 runs (96 to 98 atoms): 206 to 453 s each on 16 vCPUs (AMD EPYC, Intel Xeon).", "optB88-vdW single point on a slab in our DFT code, with a search for lower electronic states, 2 runs (96 to 98 atoms): 52 to 217 s each on 16 vCPUs (AMD EPYC, Intel Xeon).", "RPBE single point on a slab in our DFT code, with a search for lower electronic states, 2 runs (96 to 98 atoms): 39 to 56 s each on 16 vCPUs (AMD EPYC).", "searches for saddles and their ends with a learned potential, and not DFT (98 atoms): 4 s on one shared H100.", "rev-vdW-DF2 force constants of an adsorbate by finite differences in our DFT code (98 atoms): 290 s on 16 vCPUs (AMD EPYC)."]}